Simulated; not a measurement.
{"film": "amorphous In–Zn oxide (In:Zn = 1:5)", "defect": "one H in an oxygen vacancy", "method": "Plane-wave PAW DFT in VASP 6.6.1, with the potentials In_d, Ga_d_GW, Zn, O and H, at 450 eV, in a periodic amorphous cell of about 72 metal atoms, made self-consistent at the one k-point (¼, ¼, ¼). Each run begins with a rough one in PBEsol, which in a charged cell gives a BRMIX warning, as it starts from neutral atoms. Every run is a single point at a structure that r²SCAN relaxed in our DFT code, in a cell that a learned potential had quenched. A defect's structure is a minimum from a search about one site. It needn't be the lowest there, nor its charge the stable one. The cell has one defect for about 100 O, and a uniform background cancels any charge. Its O are matched to the perfect film's by the least movement, which also names any vacant site, and a distance from the defect is from the nearest of that site and its H. r²SCAN and LAK are meta-GGAs, and HSE06 is a screened hybrid. A shift is a core electron's binding energy, as XPS sees it, less its element's mean in the perfect cell. An initial-state shift has no hole, and is that of the depth of r²SCAN's 1s level, for the metals too. A shift with the hole comes from the cost in total energy of taking an electron from one atom's O 1s, In 3d, Ga 2p or Zn 2p shell and out of the cell, while the valence electrons relax, without spin, and the atoms and the other core electrons are held. That cost less the 1s level's depth is set against its mean over eight O, or two atoms of that metal, drawn at random from the perfect cell, and the difference is added to the initial-state shift. A defect's cell is aligned with the perfect one on the levels of the half of the atoms that lie furthest from the defect. The atoms described are any hydroxyl's O, the nearest metal to any H on metal and, where electrons are trapped, the nearby metal or pair of metals whose spheres gain most s electrons in r²SCAN. Beside an H, those must also match the metals that hold the electrons in our DFT code. If that leaves no O or no metal, the most changed one is added, which is that within 4 Å whose 1s level the defect moves most, up or down. In, Ga and Zn count as bonded to O within 2.65, 2.35 and 2.5 Å, and to H within 2.45, 2.2 and 2.25, and H to O within 1.3.", "film's_making": "The film is modelled by 6 cubic, periodic and stoichiometric cells of 150 atoms, with no surface and no hydrogen of their own. A learned potential cooled each from a melt, at 30 K/ps from 1,900 to 700 K, at no pressure. Most compositions were cooled more slowly, but those like this one then tend to crystallise. 2 more of this film's cells were dropped for beginning to crystallise. r²SCAN relaxed the cells to zero pressure, though a cube keeps a shear stress of about 1 GPa, and aged them: it put a vacancy (neutral, and +2) or a proton at each O, or a hydride beside each metal atom, relaxed, undid that and relaxed again, and kept any form that was over 0.04 eV lower with no O–O or metal–metal bond. A wider search can still find lower ones. A sputtered or ALD film isn't made so, and its structure may differ.", "known_errors": "An initial-state shift can have the wrong sign beside a defect: in our first 450 or so defects, r²SCAN's hole added 0.4 to 1.0 eV at a hydroxyl, and took 0.3 to 1.0 eV from a metal with trapped electrons, 0.2 ± 0.1 from a hydride's metal and 0.1 ± 0.2 from an O beside a vacancy. Beside a charged defect that was alone, with no free carriers, the shifts would be roughly 0.2 eV higher for each positive charge and lower for each negative one, which can be 100% of them, and that isn't added. The few drawn atoms leave the zero of the shifts with a hole unsure by about 0.04 eV, or 8% of a shift of 0.5 eV. In five defects' cells, a cutoff of 600 eV or four k-points moved r²SCAN's shifts by at most 0.01 eV, or 2% of their mean size. Between gases, such shifts were within about 5% of those of PySCF with all electrons, though each metal had only two or three gases. No larger cell was tried, and no second code has repeated a film.", "lab_check": "Against hydroxyls' measured O 1s shifts in eight crystalline hydroxides and oxyhydroxides, r²SCAN's were 14% (0.16 eV) off on average, mostly too small, which passes our bar of 25%. LAK's and HSE06's were 12% off. In amorphous InGaZnO₄, ZnGa₂O₄ and ZnAl₂O₄, seven separations of O 1s from a metal's line, less the same in that metal's own oxide, were 92% (0.23 eV) off in r²SCAN, which misses that bar, though the sources themselves scatter by 0.1 to 0.3 eV. The shifts of metal–metal bonds in GaSe and InSe had the right sign and were 33% too small, but are too few for a test. No shift at a vacancy or a hydride was checked.", "series": "XPS shifts: single H atoms in oxygen vacancies in amorphous In–Zn oxide (In:Zn = 1:5)", "cell": {"name": "cell 2, site 143", "atoms_with_no_defect": "In12 Zn60 O78", "side_Å": 12.24, "film's_density_g/cm³": 5.92}, "charge": "−1", "hydrogen_is": "H on metal", "metals_about_the_vacant_site_in_the_perfect_film": "InZn3", "atoms_within_4_Å_of_the_defect_or_described_below,_by_their_numbers_in_this_cell,_xyz_in_Å": "the vacant site: -0.62 -0.22 0.08; H 149: 0.00 0.00 0.00; Zn 68: 1.06 0.51 -1.17; Zn 29: -0.02 -0.14 1.73; O 147: -2.44 -0.58 -0.84; In 6: -2.46 0.95 0.71; Zn 14: -1.42 -2.29 -1.07; O 107: 1.85 0.02 2.03; O 116: 0.48 -2.75 -0.30; O 78: -1.80 2.05 -1.07; O 123: -1.15 1.47 2.26; O 106: -1.08 -1.36 2.76; Zn 50: 2.21 -1.90 -0.65; O 82: 1.58 2.36 -1.06; O 148: 2.96 -0.07 -0.68; Zn 37: -2.30 0.62 -2.33; O 93: 0.49 -0.01 -3.07; Zn 23: -0.24 3.15 -1.28; Zn 44: -1.68 -3.04 1.86; O 120: -3.77 -0.49 1.62; O 146: -2.70 -3.15 0.24; Zn 16: -0.35 -1.77 -3.31; Zn 69: 1.98 1.74 2.82; O 97: -0.06 3.87 0.50; Zn 28: 3.74 0.62 1.01; In 5: -4.25 -1.73 -0.12; Zn 67: 1.81 3.50 0.59", "about_this_form": ["A wider search in r²SCAN has since found a lower form at this site and charge.", "In r²SCAN this form's highest filled level lies over the conduction edge or within 0.3 eV of it, so in a larger cell the band may take its electrons.", "Its H is bonded as at charge +1, and metals nearby trap the two further electrons. Except in Ga-rich films with no In, such forms nearly always lie over their site's form at +1 in HSE06, even with the Fermi level at the conduction edge."], "atoms": [{"line": "O 1s of atom 147", "is": "the most changed O within 4 Å", "neighbours_(and_how_many_O_each_metal_has)": "Zn at 1.91 Å (3 O), Zn at 2.01 Å (3 O), In at 2.18 Å (5 O), In at 2.26 Å (5 O)", "from_the_defect_Å": 2.08, "in_the_perfect_film": "Zn at 1.91 Å (4 O), Zn at 2.00 Å (4 O), Zn at 2.01 Å (4 O), Zn at 2.05 Å (4 O)", "moved_from_there_Å": 1.87, "initial-state_shift_in_r²SCAN_eV": 0.01, "of_which_the_change_from_the_perfect_film_eV": 0.27, "shift_with_the_hole_eV": {"r²SCAN": -0.2, "LAK": -0.23, "HSE06": -0.24}}, {"line": "Zn 2p of atom 68", "is": "the nearest metal to an H on metal", "neighbours": "O at 1.92, 2.05 and 2.05 Å; H at 1.66 Å; nearest metal Zn at 2.72 Å", "from_the_defect_Å": 1.66, "in_the_perfect_film": "O at 1.92, 1.98, 2.06 and 2.23 Å; nearest metal Zn at 2.76 Å", "moved_from_there_Å": 0.25, "initial-state_shift_in_r²SCAN_eV": 0.77, "of_which_the_change_from_the_perfect_film_eV": 0.22, "shift_with_the_hole_eV": {"r²SCAN": 0.39, "LAK": 0.36, "HSE06": 0.41}}, {"line": "Zn 2p of atom 14", "is": "a metal with a share of the trapped electrons", "neighbours": "O at 2.01, 2.02 and 2.11 Å; nearest metal Zn at 2.54 Å", "from_the_defect_Å": 2.5, "in_the_perfect_film": "O at 1.91, 1.96, 1.97 and 2.01 Å; nearest metal Zn at 2.76 Å", "moved_from_there_Å": 0.67, "s_electrons_gained_in_r²SCAN": 0.09, "initial-state_shift_in_r²SCAN_eV": 0.93, "of_which_the_change_from_the_perfect_film_eV": 0.9, "shift_with_the_hole_eV": {"r²SCAN": -0.02, "LAK": -0.12, "HSE06": -0.15}}], "other_atoms_within_4_Å": {"columns": "the atom (and its neighbours), its distance from the defect in Å, its initial-state shift in r²SCAN, and the change in that from the perfect film, in eV", "rows": ["Zn 29 (3 O and 1 H, was 4 O) 1.73 0.55 0.81", "In 6 (5 O) 2.27 0.13 0.00", "O 107 (InZn3) 2.75 0.00 0.10", "O 116 (Zn4) 2.78 0.20 -0.17", "O 78 (InZn3) 2.81 -0.06 -0.14", "O 123 (InZn3) 2.81 0.13 0.24", "O 106 (Zn4) 2.94 -0.28 0.12", "Zn 50 (4 O) 2.99 0.45 -0.14", "O 82 (Zn4) 3.03 -0.01 -0.02", "O 148 (InZn3) 3.04 0.07 -0.17", "Zn 37 (3 O, was 4 O) 3.06 0.78 0.63", "O 93 (Zn4) 3.11 0.50 0.13", "Zn 23 (4 O) 3.40 -0.45 -0.18", "Zn 44 (4 O) 3.49 0.19 -0.10", "O 120 (In3Zn) 3.51 -0.11 -0.10", "O 146 (InZn3) 3.60 0.40 -0.10", "Zn 16 (3 O, was 4 O) 3.74 0.55 0.64", "Zn 69 (4 O) 3.86 0.30 0.09", "O 97 (Zn4) 3.91 -0.62 -0.06", "Zn 28 (5 O) 3.92 -0.06 -0.20", "In 5 (5 O) 3.93 0.37 -0.21", "Zn 67 (4 O) 3.98 0.30 -0.02"]}, "initial-state_shifts_in_r²SCAN_of_the_cell's_77_O": {"mean_change_from_the_perfect_film_of_the_12_within_4_Å_eV": 0.01, "greatest_eV": {"here": 0.59, "at_the_same_sites_in_the_perfect_film": 0.79}, "number_over_+0.8_eV": {"here": 0, "at_the_same_sites_in_the_perfect_film": 0}}, "rough_addition_to_the_shifts_beside_the_defect_if_it_were_alone,_with_no_background_or_free_carriers,_as_a_point_charge_in_the_film's_calculated_static_permittivity_eV": -0.23, "mean_seconds_for_one_hole_on_16_vCPUs,_with_the_last_two_starting_from_r²SCAN's_orbitals": {"the start in PBEsol": 160, "r²SCAN": 255, "LAK": 305, "HSE06": 1884}, "run_times": ["r²SCAN ground state, with core levels and field gradients, in VASP, 2 runs (150 atoms): 463 to 602 s each on 16 vCPUs (AMD EPYC, Intel Xeon).", "single points with a core hole in r²SCAN, then LAK, then HSE06, in VASP, 3 runs (150 atoms): 2,209 to 3,202 s each on 16 vCPUs (AMD EPYC, Intel Xeon).", "LAK ground state, with core levels and field gradients, in VASP (150 atoms): 471 s on 16 vCPUs (AMD EPYC).", "HSE06 ground state, with core levels and field gradients, in VASP (150 atoms): 2,240 s on 16 vCPUs (Intel Xeon)."]}